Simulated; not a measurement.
{"formula": "GaP", "space_group": "F-43m", "property": "a first look at the mean thermal expansion and, from orthorhombic up, each axis's", "method": {"name": "quasi-harmonic phonons in a learned potential, starting from the crystal as relaxed in r²SCAN", "program": "the learned potential PET-OMat", "settings": {"potential": "PET-OMat"}, "run_in": "PET-OMat", "by_quantity": ["bulk modulus: PET-OMat, Reuss's bound at 300 K, on a structure that the potential relaxed and DFT didn't", "Grüneisen parameter, linear thermal expansion: PET-OMat, quasi-harmonic to first order, on a structure that the potential relaxed and DFT didn't, at 300 K", "heat capacity: PET-OMat, quasi-harmonic to first order, at constant pressure, on a structure that the potential relaxed and DFT didn't, at 300 K", "mean linear thermal expansion: PET-OMat, quasi-harmonic to first order, on a structure that the potential relaxed and DFT didn't"], "in_general": "The potential, not DFT, relaxes the crystal, whose phonons are calculated with it pulled and pushed. Grüneisen's relation gives the expansion, at the volume of 0 K. A potential's phonons can change erratically with strain. Which axis expands most is often wrong. The potential gives the forces and stresses. Our own scripts relax the crystal and take its compliance and force constants by finite differences, phonopy interpolates those, and the scripts sum over the modes.", "caveats": ["This first-order formula was chosen here over the full quasi-harmonic one because it matched measured expansions better, and this crystal may have been among those compared."]}, "notes": ["Thermal expansion, quasi-harmonic to first order, in the learned potential PET-OMat, which learned PBE. The potential itself relaxed the crystal, to 20.87 Å³ per atom, and every value here is for that structure, which DFT didn't relax. The phonons are on a dense mesh, with the crystal pulled and pushed a little. It leaves out electrons, spins, defects, melting and other changes of phase, and any anharmonicity beyond the modes' shift with strain."], "values": {"mean_linear_thermal_expansion_at_300_K_by_a_learned_potential_in_10⁻⁶/K": 5.8, "mean_linear_thermal_expansion_from_300_to_1000_K_by_a_learned_potential_in_10⁻⁶/K": 6.7, "mean_Grüneisen_parameter_at_300_K_by_a_learned_potential": 0.74, "thermal_pressure_coefficient_at_300_K_by_a_learned_potential_in_MPa/K": 1.29, "Reuss_bulk_modulus_at_300_K_by_a_learned_potential_in_GPa": "73.3 (and 75.5 at 0 K without vibrations)", "heat_capacity_at_constant_pressure_at_300_K_by_a_learned_potential_in_J/(K·mol_of_atoms)": 22.1, "thermal_expansion_along_a_at_300_K_by_a_learned_potential_in_10⁻⁶/K": 5.8, "thermal_expansion_along_b_at_300_K_by_a_learned_potential_in_10⁻⁶/K": 5.8, "thermal_expansion_along_c_at_300_K_by_a_learned_potential_in_10⁻⁶/K": 5.8}, "structure": {"cell": {"a": 5.451}, "sites": [["Ga", "4a", 0, 0, 0], ["P", "4c", 0.25, 0.25, 0.25]], "relaxed_in": "r²SCAN", "starting_structure": "a measured one from the Crystallography Open Database"}, "notes_on_the_results": {"notes": ["At 300 K the mean linear coefficient is 5.8 × 10⁻⁶/K. The mean coefficient is 1.5 at 100 K, 4.6 at 200 K, 6.3 at 400 K, 6.6 at 500 K, 6.8 at 700 K, 7.0 at 1000 K and 7.0 at 1300 K, and averages 6.7 from 300 to 1000 K. The modes and the stiffness are kept as at 0 K, so a real crystal's coefficient usually rises further when hot.", "At 300 K the coefficient is the mean Grüneisen parameter, 0.74, times the heat capacity, 1.74 J/(K cm³), over three times the bulk modulus, 74.1 GPa by Reuss's bound, all at the volume that zero-point motion gives at 0 K. The first two multiply to the thermal pressure coefficient, by which the pressure rises at fixed volume: 1.29 MPa/K.", "The lowest third of the modes, at 99 cm⁻¹ on average and with 79% of their kinetic energy on Ga, have a Grüneisen parameter of −0.13, and add −0.4 × 10⁻⁶/K to the mean coefficient. For the middle third (258 cm⁻¹, 52% on Ga) those are 1.17 and 3.0, and for the highest (353 cm⁻¹, 81% on P) 1.34 and 3.1.", "Zero-point motion changes the static crystal's volume by +0.50%, and warming to 300 K by a further +0.26%. That takes the bulk modulus from the static crystal's 75.5 GPa to 73.3. The heat capacity at 300 K is 22.0 J/(K·mol of atoms) at constant volume, and 22.1 at constant pressure."]}, "run_times": {"this_calculation": ["The learned potential PET-OMat, relaxation (2 atoms): 9 s on 4 vCPUs (AMD EPYC).", "The learned potential PET-OMat, relaxation, and quasi-harmonic phonons in supercells (2-atom unit cell): 22 s on 4 vCPUs (AMD EPYC).", "Together these used 2.1 vCPU-minutes."]}}